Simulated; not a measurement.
{"formula": "Y3CuGa2", "space_group": "Pnma", "property": "magnetic ground state among collinear orders", "method": {"name": "r²SCAN", "program": "dft", "known_error": "On metals with no moment on V to Ni or in an f shell in our tests, it told rightly whether a magnet has a net moment or is an antiferromagnet in 4 of 7, gave moments to 7 of 18 that have no magnetic order, and made weak magnets' moments several times too large. Its competing phases and elements may have used any of our builds. Put on one zero, their energies agreed within 0.13 meV per atom in nine of ten, but about one magnetic run in fifty ended in another state."}, "notes": ["The moments are spins alone, and a site's is that within a sphere whose radius is about 0.4 of its atom's shortest bond.", "A label such as Y1 counts that element's sites, in the structure's order.", "The polarisation is averaged over about 0.1 eV."], "caution": "Some of these results are doubtful; see the notes after them.", "values": {"magnetic_order": "ferromagnetic", "kind_of_order_is_decided_in_this_method": false, "net_moment_μB_per_formula_unit": 0.81, "magnetisation_T": 0.068, "site_moments_μB": {"Y1": 0.06, "Y2": 0.11, "Y3": 0.09}, "spin_polarisation_at_fermi_level_percent": 0, "list_of_orders": [{"order": "parallel spins", "energy_meV_per_magnetic_atom": 0}, {"order": "no moments", "energy_meV_per_magnetic_atom": 24}]}, "structure": {"cell": {"a": 11.717, "b": 4.223, "c": 11.319}, "sites": [["Y", "4c", 0.0539, 0.25, 0.1302], ["Y", "4c", 0.2181, 0.25, 0.803], ["Y", "4c", 0.3755, 0.25, 0.063], ["Cu", "4c", 0.1247, 0.25, 0.3809], ["Ga", "4c", 0.3095, 0.25, 0.5015], ["Ga", "4c", 0.4816, 0.25, 0.8179]], "relaxed_in": "r²SCAN", "starting_structure": "a calculated one from the Alexandria database"}, "ground_state": {"method": "r²SCAN", "program": "dft", "energy_above_hull_meV_per_atom": 25}, "notes_on_the_results": {"notes": ["By their coarse meshes of k-points, the list's energies can be several meV off.", "The magnetic order is undecided, since a rougher run with opposed spins, which are slight within the atomic spheres, ended near or below parallel spins and wasn't followed up. The values are for the lowest of the other states. DFT often gives a metal weak moments that the real one lacks, so this one's may not be real.", "No state is clearly lower than this one, of those found from nine collinear starts. The list's distances and energies, per Y, are from rougher runs with fewer k-points, on the structure relaxed from parallel spins. With the two compared states relaxed and with the full k-points, the best other state lies 21 meV per Y higher. One rougher run, whose opposed spins are slight within the atomic spheres, ended 1.4 meV per Y above parallel spins, and isn't counted among the other states. So parallel spins may lead by less or not at all."]}}